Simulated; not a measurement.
{"formula": "Ba2Zn3As2O2", "space_group": "I4/mmm", "property": "effective masses", "method": {"name": "r²SCAN without spin–orbit coupling or phonons, as the bare bands' conductivity masses, averaged over each edge's carriers at 300 K", "program": "The DFT code and BoltzTraP2 26.3.1", "known_error": "In our tests against HSE06 with spin–orbit coupling, r²SCAN's mean masses were 8% off for the electrons of 12 semiconductors and 13% off for the holes of nine, which were mostly too light."}, "notes": ["A carrier's mass is the harmonic mean over directions.", "The distance to the next band is the least at one k-point, among the states within 0.1 eV of the edge.", "Coordinates of k are in the reciprocal axes of the conventional cell.", "The remaining notes are on the crystal's structure and ground state.", "The gap of an oxide of Zn, Cd, In or tetravalent Sn in r²SCAN is often half the real one."], "structure": {"cell": {"a": 4.168, "c": 19.915}, "sites": [["Ba", "4e", 0, 0, 0.4113], ["Zn", "2a", 0, 0, 0], ["Zn", "4d", 0, 0.5, 0.25], ["As", "4e", 0, 0, 0.1753], ["O", "4c", 0, 0.5, 0]], "relaxed_in": "r²SCAN", "starting_structure": "a calculated one from the Materials Project"}, "values": {"electron_mass_mₑ": 0.23, "electron_masses_by_direction_mₑ": {"in the ab plane": 0.17, "along c": 1.0}, "electron_density_of_states_mass_mₑ": 0.35, "effective_density_of_conduction_states_at_300_K_per_cm3": 5.3e+18, "conduction_bottom_at": "zone-boundary point k = (0, 0, 1)", "distance_to_the_next_conduction_band_eV": 0.04, "hole_mass_mₑ": 0.44, "hole_masses_by_direction_mₑ": {"in the ab plane": 0.31, "along c": 3.0}, "hole_density_of_states_mass_mₑ": 1.4, "effective_density_of_valence_states_at_300_K_per_cm3": 4e+19, "valence_top_at": "Γ", "distance_to_the_next_valence_band_eV": 0.0}, "ground_state": {"method": "r²SCAN", "program": "dft", "energy_above_hull_meV_per_atom": 6, "magnetic_order": "none"}, "notes_on_the_results": {"notes": ["Two bands meet at the valence top."]}, "run_times": {"this_property": ["r²SCAN single point with band energies, 2 runs (9 atoms, 128 k-points): 7 s (bands at 48 k-points) and 11 s (bands at 100 k-points) on 4 vCPUs (AMD EPYC).", "r²SCAN single point with band energies, 4 runs (9 atoms, 128 k-points): from 6 s (bands at 245 k-points) to 11 s (bands at 320 k-points) on 16 vCPUs (AMD EPYC), summing to 33 s.", "BoltzTraP2, band interpolation and Boltzmann transport (9 atoms, 4 bands, 618 irreducible k-points): 24 s on 4 vCPUs (AMD EPYC).", "Together these used 12 vCPU-minutes."]}}